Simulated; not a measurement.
{"formula": "TiSnO4", "space_group": "Cm", "property": "point defect", "of": {"defect": "F on O's site", "site": ["O", "2a", 0.1153, 0, 0.7772]}, "method": {"name": "r²SCAN supercell at one k-point, searched from several starting structures in PBEsol, relaxed in VASP, given its energies by single points in our DFT code, corrected for its size, and set against HSE06's band edges", "program": "VASP 6.6.1 for the supercells' structures, with our DFT code for their energies, our DFT code for the band edges and the permittivity, and pydefect 0.10.1 for the correction", "known_error": "Twenty donors' levels were 0.15 eV from measured ones on average, but the seven deeper than 0.1 eV were 0.4 off and the worst 1.4; formation energies were 0.5 eV off for Schottky and Frenkel pairs, nearly all in halides, and a like calculation of neutral oxygen vacancies was 0.8 eV off. All those tests but the oxygen vacancies' had VASP's energies for the supercells, and not our DFT code's. The cells weren't relaxed again in our DFT code, which would usually change the energies only slightly. A capture's relaxation and emission peak are more sensitive to that."}, "notes": ["Only the nearest neighbours are listed, so longer bonds may be left out. In such a compound of Ti, HSE06's gap may be too wide as well as too narrow, and the levels' depths err with it. The edges' error also passes into the formation energies of charged states, and of those with a shallow or localised carrier.", "The remaining notes are on the crystal's structure and ground state.", "The gap in r²SCAN is typically 20 to 30% too narrow, by our tests."], "caution": "Some of these results are doubtful; see the notes after them.", "structure": {"cell": {"a": 9.078, "b": 6.603, "c": 7.346, "beta": 112.33}, "sites": [["Ti", "2a", 0, 0, 0], ["Ti", "2a", 0.02, 0, 0.5073], ["Ti", "2a", 0.3414, 0, 0.8175], ["Sn", "2a", 0.343, 0, 0.317], ["Sn", "2a", 0.6761, 0, 0.1499], ["Sn", "2a", 0.6811, 0, 0.6532], ["O", "2a", 0.1153, 0, 0.7772], ["O", "2a", 0.2446, 0, 0.5303], ["O", "2a", 0.4383, 0, 0.1052], ["O", "2a", 0.5667, 0, 0.8463], ["O", "2a", 0.7909, 0, 0.4534], ["O", "2a", 0.9136, 0, 0.1893], ["O", "4b", 0.0144, 0.297, 0.4802], ["O", "4b", 0.1692, 0.1922, 0.1442], ["O", "4b", 0.351, 0.3019, 0.829]], "relaxed_in": "r²SCAN", "starting_structure": "a calculated one from the Materials Project"}, "values": {"host_band_gap_eV": 3.67, "stable_charges": [1, 0], "further_charges_may_be_stable": true, "transition_levels": [{"charges": "+1/0", "above_valence_band_eV": 3.13, "below_conduction_band_eV": 0.54, "kind": "electron localised at the defect"}], "formation_energy_with_fermi_level_at_valence_band_top_eV": {"+1": -2.86, "0": 0.27}, "formation_energy_with_fermi_level_in_mid_gap_eV": -1.03, "growth_for_these_energies": {"favours_the_defect": "most", "chemical_potentials_from_elements_at_0_K_eV": {"F": -3.56, "O": -2.76}, "in_equilibrium_with": ["the phases into which the crystal would decompose, in its place", "solid SnO₂ from the Materials Project", "solid TiO₂ from the Materials Project", "solid Sn₄OF₆ from the Materials Project", "solid TiSn₆F₁₆ from the Materials Project"]}, "unpaired_electrons": {"+1": 0, "0": 1}, "capture_of_a_carrier": {"charge_before": 0, "captures": "hole", "zero_phonon_line_eV": 3.13, "relaxation_energy_eV": 0.86, "mean_phonon_energy_meV": 75, "huang_rhys_factor": 11.6, "classical_barrier_to_nonradiative_capture_eV": 1.49, "emission_peak_if_radiative_eV": 2.27, "emission_width_at_300_K_eV": 0.63}}, "ground_state": {"method": "r²SCAN", "program": "our DFT code", "energy_above_hull_meV_per_atom": 34, "magnetic_order": "none"}, "notes_on_the_results": {"notes": ["Charges from +1 to −1 were calculated, in a supercell of 90 atoms whose images lie 9.9 Å apart. There, at one mean-value k-point, away from Γ, VASP relaxed twelve defect structures with PBEsol, and then, with r²SCAN, the best at each charge that the defect held. A relaxation stops, often at its first step in the second functional, once it is predicted to gain under 4 meV more in the first or 8 meV in the second, and that gain is counted. One that runs out of steps may have up to 50 meV left. The size correction (after Kumagai and Oba) uses a static permittivity of 19 to 59 by axis. Of three sites it is on the one that is lowest at a charge of +1, by 0.15 and 0.26 eV in PBEsol. Its other charges were started only there, and on another site its levels may differ. Of the nine sites that O has, only three were calculated.", "Aligned by the mean electrostatic potential, HSE06's valence-band top lies 0.76 eV below r²SCAN's, and its conduction-band bottom 0.50 eV above r²SCAN's, whose gap is 2.41 eV with the supercell's settings. These values leave out spin–orbit coupling, which hardly changes the ground state's gap. Unless it is said below, a deep level stays put while those edges move, so its depth changes by that edge's shift.", "The formation energies and levels are from single points in our DFT code with r²SCAN, at the same k-point, on the structures that VASP relaxed: the perfect cell's and the defect's at a charge of +1, and also as the trapped electron distorts it. The elements' energies are our DFT code's too, as the chemical potentials are. The structures, the spins, the orbitals that decide which states count and the relaxation that follows a capture are VASP's. So are r²SCAN's own gap and band edges above, and the energy by which the perfect crystal traps a carrier, which therefore compares only roughly with the energies here.", "At the level (+1/0) the electron is localised on a single Ti (one with 1 F and 5 O neighbours). Its energy is taken from the orbital that it fills, in the distorted cell with that orbital empty, since r²SCAN would spread it out, and moves with the conduction-band bottom from r²SCAN to HSE06. It isn't known whether the defect can turn negative, since no starting structure put a second electron into the first one's distortion.", "At a charge of +1, it has 3 Ti at 2.15 to 2.24 Å and 1 O at 2.53 Å, where O had 3 Ti at 1.84 to 2.25 Å and 1 O at 2.51 Å. At a charge of 0 the defect has the localised electron. 87% of its orbital is on one Ti. The Ti's 5 bonds to O, of 1.86 to 1.97 Å, lengthen by between 0.01 and 0.16 Å, and its bond to F, of 2.15 Å, shortens by 0.04 Å.", "These energies put the crystal 34 meV per atom above its competing phases of other formulas, so it is taken as level with them, which narrows the chemical potentials' range or fixes them.", "At a charge of 0 the defect can capture a hole from the valence-band top, which frees 3.13 eV. The atoms then move, by 1.7 amu^½ Å in mass-weighted distance, and give 0.86 eV to phonons, so the emission peaks at 2.27 eV. Of that relaxation, 0.31 eV is the correction for the cell's size, mostly for the ions' polarisation beyond it. The motion and its forces are only those within the cell. By the forces that set off that motion, the phonons' mean energy is 75 meV, and so the Huang–Rhys factor is 12. That makes the band 0.60 eV wide at half its height in the cold, and 0.63 eV at 300 K. The two states' parabolas cross 1.5 eV up, which is the classical barrier to capture without light. Any error in HSE06's gap passes into these energies. Stiff modes rule the phonons' mean energy, so the Huang–Rhys factor is a lower bound. The hole is taken from its band's edge, though by this method it first traps itself in this crystal, by 0.37 eV, which would lower the zero-phonon line by as much. In our tests in GaN, this method's emission peaks were 0.15 to 0.9 eV too low.", "At a charge of −1 the extra electrons spread widely from each of the search's usual starting structures that settled in PBEsol, whose conduction band lies too low. So four distorted starting structures were relaxed again at a k-point where that band lies 0.23 eV higher. None gave a settled structure with those electrons localised in the gap. A DX centre isn't ruled out.", "By this method an electron also traps itself in the perfect crystal, by 0.29 eV, so no more than the rest of its depth binds it to the defect.", "F₂ and O₂ are taken as no richer than at 1000 K and 1 bar, and all else is at 0 K. With the Fermi level less than 2.86 eV above the valence-band top its energy is below zero, so it would form until it had pushed the Fermi level back.", "The remaining notes are on the crystal's structure and ground state.", "Another structure of this formula, one from the Materials Project in space group Cmmm, lies 9 meV per atom below the crystal."]}, "run_times": {"this_property": ["Our DFT code, r²SCAN single point (18 atoms, 48 k-points): 13 s on 4 vCPUs (AMD EPYC).", "Our DFT code, HSE06 single point (18 atoms, 48 k-points): 56 s on 16 vCPUs (AMD EPYC).", "Our DFT code, r²SCAN single point with band energies (18 atoms, 100 k-points, bands at 4 k-points): 22 s on 4 vCPUs (AMD EPYC).", "Our DFT code, r²SCAN DFPT Γ-point phonons, permittivity and Born charges with their ground state (18 atoms, 75 k-points, further k-points of its own for the field's response): 65 s on 16 vCPUs (AMD EPYC).", "pydefect, finite-size charge corrections, 19 runs: 2 to 5 s each on 4 vCPUs (AMD EPYC), summing to 54 s.", "Our DFT code, r²SCAN single point, 3 runs (90 atoms, 1 k-point): from 40 s to 56 s (both of those: charged cell) on 4 vCPUs (Intel Xeon), summing to 2.4 min.", "Our DFT code, r²SCAN single point with band energies (18 atoms, 100 k-points, bands at 15 k-points): 51 s on 4 vCPUs (Intel Xeon).", "Its runs, timed or not, include those on the perfect crystal, and any on an element, but not those behind its hull of competing phases."]}}